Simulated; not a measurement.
{"formula": "CaY2Pd3", "space_group": "P4/mmm", "property": "plasma frequency and Fermi velocity", "method": {"name": "r²SCAN", "program": "The DFT code and BoltzTraP2 26.3.1", "known_error": "In our tests on 28 metals, its plasma frequencies missed the measured ones by 13% in the median and were mostly too high, most of all in the magnets Fe and FeSn, at 1.7 and 2.6 times the measured."}, "notes": ["BoltzTraP2 interpolated the bands from 371 irreducible k-points. The sums over the Fermi surface are at 300 K, without spin–orbit coupling. The plasma frequency is Drude's, unscreened. All electrons are taken to have one mean free path λ, which isn't calculated. Correlations that make electrons heavier are left out."], "structure": {"cell": {"a": 3.503, "c": 10.581}, "sites": [["Ca", "1a", 0, 0, 0], ["Y", "2g", 0, 0, 0.3341], ["Pd", "1d", 0.5, 0.5, 0.5], ["Pd", "2h", 0.5, 0.5, 0.1839]], "relaxed_in": "r²SCAN", "starting_structure": "a calculated one from the Alexandria database"}, "values": {"plasma_frequency_eV": 5.53, "rms_fermi_velocity_1e5_m_per_s": 7.01, "resistivity_times_mean_free_path_1e-16_ohm_m2": 12.0, "lowest_plasma_frequency_eV": 5.52, "highest_plasma_frequency_eV": 5.54, "resistivity_times_mean_free_path_along_best_axis_1e-16_ohm_m2": 11.7, "resistivity_times_mean_free_path_along_worst_axis_1e-16_ohm_m2": 12.6}, "ground_state": {"method": "r²SCAN", "program": "dft", "energy_above_hull_meV_per_atom": 9, "magnetic_order": "none"}, "notes_on_the_results": {"notes": ["The plasma frequency is 5.54 eV in the ab plane and 5.52 along c, with a root mean square of 5.53. On their own k-mesh, these sums have 0.51 states per eV and atom at the Fermi level.", "The resistivity times λ is 11.7 × 10⁻¹⁶ Ω m² in the ab plane and 12.6 along c, with a harmonic mean of 12.0."]}, "run_times": {"this_property": ["r²SCAN single point with band energies, 2 runs (6 atoms, 384 k-points): 16 s (bands at 72 k-points) and 17 s (bands at 164 k-points) on 4 vCPUs (Intel Xeon).", "r²SCAN single point with band energies, 3 runs (6 atoms, 384 k-points): from 8 s (bands at 371 k-points) to 10 s (bands at 320 k-points) on 16 vCPUs (AMD EPYC), summing to 26 s.", "BoltzTraP2, band interpolation and Boltzmann transport, 3 runs (6 atoms, 5 bands): from 12 s (164 irreducible k-points) to 14 s (72 irreducible k-points) on 4 vCPUs (Intel Xeon), summing to 39 s.", "Together these used 12 vCPU-minutes."]}}